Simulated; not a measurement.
{"step": "Al(CH3)Cl* → AlCl* + CH3*", "face": "θ-CuAl₂(101)", "about": "Part of a network of reactions for the thermal atomic layer deposition of CuAl2 on itself. The slab was cut from the crystal at rev-vdW-DF2's lattice (a = 6.044, c = 4.870 Å), and is 6.3 Å thick, with its lowest 42% of atoms held and Al and Cu outermost. In rev-vdW-DF2 its surface energy is 20% above that of the lowest face that was tried, (001), at chemical potentials midway between those of the film's equilibria with its two neighbouring solids. In rev-vdW-DF2's tests of this slab with Cl, CO and an adatom, a finer k-mesh than the energies' moved an energy of adsorption by up to 0.03 eV (2.5%), a wider cell (where the site was the same) by 0.01 eV (1.1%), and more held layers by 0.11 eV (10.4%), where the percentages are of those energies' mean size. By rev-vdW-DF2's static energies this ending would take up more Al even at the film's Al-poor limit, so a lone fragment here binds to a face that would probably be partly covered. The film is taken to be this form of the crystal, though it may grow in another, or be amorphous.", "method": "Plane-wave PAW DFT in our DFT code. rev-vdW-DF2 made the structures and vibrations, from starts that learned potentials proposed, and r²SCAN+rVV10, optB88-vdW and RPBE are single points on those structures. optB88-vdW is close kin to rev-vdW-DF2, so their agreement shows little, and RPBE has no dispersion, so it binds large fragments too weakly. A star marks what is adsorbed. Each fragment is alone in its cell on a clean face, where a film that grows is crowded and rough. Energies are electronic, with no zero-point energy unless they say so. The slab is Al48Cu24, with its lowest 30 atoms held, in a cell of 1.41 nm² by 22.5 Å, with a dipole correction. Its k-mesh is 2×2 shifted for structures and 3×3 shifted for energies, which are extrapolated from a Gaussian smearing of 0.2 eV. Each energy had a search for lower electronic states. rev-vdW-DF2's also tested for a magnet, and the other methods have spin only where it found one. Wavenumbers are with the slab held still, so by the reduced mass the stretch of a bond to one of its atoms is too low, by up to about half where that atom is much the lighter. Reactants and products are each at their lowest found, and apart, from runs that aren't among those timed here. Atoms count as bonded within 1.22 times the sum of their covalent radii plus 0.1 Å, and hollows of different stacking aren't told apart.", "search": "The learned potential PET-MAD began 18 scans and 40 guesses with the bonds half made, and refined the lowest, which it also tried at 24 other places. Another learned potential climbed from 32 copies of the lowest tops. DFT tried 4 of the lowest paths, and a lower one may exist. Moves between sites and conformers are taken to be faster than the step. One calculator jumped between all these structures, which is the likely cause of any warning on its trajectory's energy.", "known_errors": ["Against 15 barriers of small molecules on Ru, Rh, Ir and NiAl, derived from measurements (three are those of functionals that match molecular beams, one of them RPBE), the mean absolute error was 0.41 eV (46% of the mean size) in rev-vdW-DF2, 0.50 (55%) in r²SCAN+rVV10, 0.35 (39%) in optB88-vdW and 0.16 (18%) in RPBE. On average rev-vdW-DF2 put the 7 from the gas 0.56 eV (77%) too low, the 5 splittings on the surface 0.29 eV (31%) too low and the 3 recombinations 0.28 eV (22%) too high. In rev-vdW-DF2, 29 differences between them of over 0.2 eV (0.87 on average) were 58% off, and 86% had the right sign. So rev-vdW-DF2 missed our pass mark (0.2 eV and 25%, with differences under 50% off and 85% right in sign). RPBE met it. Trends between faces are barely tested. No measured case had a halogen, a precursor or a large ligand, or was on Mo or a silicide.", "In all 26 whole reactions that were checked against tabulated enthalpies (of metal halides, carbonyls and RuO₄), all four methods put the way from the gaseous precursor to the film too far uphill, by a mean 1.6 to 1.9 eV a molecule (47% to 57% of the mean size). Their spread doesn't show this error, and how it's shared among the steps is unknown.", "A random 162 steps were searched again on PET-MAD alone, about three times as hard and from another seed. In rev-vdW-DF2 its top was over 0.1 eV lower (about 14% of a typical barrier) in 24, and that much higher in 11. Only 10 of the lower ones were converged saddles that lead to the products, and those were at most 0.5 eV lower.", "As a test of the program alone, VASP made r²SCAN+rVV10 single points on the same structures for 1099 steps of smaller fragments without spin. Its barriers differed from our DFT code's by a mean 0.004 eV (0.6% of their mean size), and by at most 0.03."], "outcome": "The top is a saddle that was converged on DFT's forces, with a negative curvature along its mode. DFT relaxations from its two sides gave the structures before and after it. Those could stop at 0.05 eV/Å, so either may be a shelf and no true minimum.", "top_above_the_reactants_eV": {"rev-vdW-DF2": 0.64, "r²SCAN+rVV10": 0.59, "optB88-vdW": 0.72, "RPBE": 0.63, "range": "0.13 eV, 20% of their mean size (0.13 eV without RPBE)"}, "reaction_energy_eV": {"rev-vdW-DF2": 0.1, "r²SCAN+rVV10": -0.01, "optB88-vdW": 0.16, "RPBE": 0.0, "range": "0.17 eV, of values near zero (0.17 eV without RPBE)", "signs": "too near zero to tell"}, "rates": {"about": "By transition-state theory, at kT/h over the highest in free energy of the top and the two sides, with no tunnelling, diffusion or count of equivalent paths. Where two fragments meet, a constant is per site, and is to be multiplied by both coverages. The adsorbate's atoms vibrate harmonically on a rigid slab, with imaginary modes and those under 50 cm⁻¹ raised to that, which understates the entropy of what is loosely bound.", "°C": [200, 300, 400], "forward": {"rev-vdW-DF2_zero_point_change_to_the_top_eV": -0.02, "rev-vdW-DF2_prefactor_over_the_top_at_300_°C_per_s": "4.2e+11", "log10_rate_constant_per_s": {"rev-vdW-DF2": [5.0, 6.2, 7.0], "r²SCAN+rVV10": [5.5, 6.6, 7.3], "optB88-vdW": [4.2, 5.5, 6.4], "RPBE": [5.1, 6.2, 7.0], "range": [1.3, 1.1, 0.9], "range_without_RPBE": [1.3, 1.1, 0.9]}}, "backward": {"rev-vdW-DF2_zero_point_change_to_the_top_eV": -0.01, "rev-vdW-DF2_prefactor_over_the_top_at_300_°C_per_s": "4.5e+11", "log10_rate_constant_per_s": {"rev-vdW-DF2": [6.0, 7.0, 7.7], "r²SCAN+rVV10": [5.3, 6.4, 7.2], "optB88-vdW": [5.8, 6.8, 7.5], "RPBE": [4.9, 6.1, 6.9], "range": [1.1, 0.9, 0.8], "range_without_RPBE": [0.7, 0.6, 0.5]}}}, "in_rev-vdW-DF2": {"apart": {"Al(CH3)Cl*": "Al to 1 Al and 1 Cu; Cl to 1 Al", "AlCl*": "Al to 5 Al and 1 Cu", "CH3*": "C to 1 Al"}, "along_the_path": {"before": {"eV_against_the_top_on_the_structures_mesh": -0.01, "parting_Al1–C2_Å": 2.24, "bonded": "Al to 4 Al and 1 Cu; C to 1 Al"}, "top": {"eV_against_the_top_on_the_structures_mesh": 0.0, "parting_Al1–C2_Å": 2.44, "bonded": "Al to 4 Al and 1 Cu; C to 1 Al"}, "after": {"eV_against_the_top_on_the_structures_mesh": -0.32, "parting_Al1–C2_Å": 4.19, "bonded": "Al to 3 Al and 2 Cu; C to 1 Al"}}, "at_the_top": {"bonds_to_the_slab_Å": {"Al1–Cu(s)": [2.48], "Al1–Al(s)": [2.77, 2.83, 2.85, 3.0], "C2–Al(s)": [2.06]}, "own_bonds_Å": {"Al1–C2": 2.44, "C2–H3": 1.11, "C2–H4": 1.1, "C2–H5": 1.1, "Al1–Cl6": 2.15}, "bader_charge_e": -0.31, "bader_charges_e": {"Al1": 1.28, "C2": -0.89, "H3": 0.03, "H4": 0.02, "H5": 0.06, "Cl6": -0.81}, "work_function_eV": {"clean": 4.6, "with_it": 4.75}, "d_band_centre_of_the_bonded_atoms_when_clean_eV": -3.3, "largest_move_of_a_slab_atom_Å": 0.64, "wavenumbers_cm-1": "59i 41 93 122 137 168 211 232 402 468 504 635 1185 1360 1368 2833 2932 3026", "structure_Å": "Al1 0.00 0.00 1.11; C2 -1.21 -1.99 1.83; H3 -1.62 -3.02 1.77; H4 -0.18 -2.16 2.18; H5 -1.78 -1.47 2.62; Cl6 -0.12 0.73 3.13; Al(s) 0.08 -0.23 -1.88; Al(s) -1.96 1.24 -0.55; Cu(s) 2.07 -0.30 -0.22; Al(s) 1.23 2.18 -0.10; Al(s) -1.97 -1.66 -0.06"}}, "run_times": ["a search for a fragment's poses with the learned potential PET-MAD (78 atoms): 464 s on 16 vCPUs (AMD EPYC).", "a search for a step's saddles with the learned potential PET-MAD (78 atoms): 828 s on 16 vCPUs (Intel Xeon).", "rev-vdW-DF2 search for a saddle and its ends in our DFT code, with the learned potential PET-MAD choosing the steps, 2 runs (78 atoms): 505 to 529 s each on 16 vCPUs (AMD EPYC).", "rev-vdW-DF2 relaxation of a slab in our DFT code (72 atoms): 53 s on 16 vCPUs (Intel Xeon).", "rev-vdW-DF2 single point on a slab in our DFT code, with a search for lower electronic states, 3 runs (72 to 78 atoms): 18 to 317 s each on 16 vCPUs (AMD EPYC, Intel Xeon).", "r²SCAN+rVV10 single point on a slab in our DFT code, with a search for lower electronic states, 2 runs (72 to 78 atoms): 111 to 152 s each on 16 vCPUs (AMD EPYC, Intel Xeon).", "optB88-vdW single point on a slab in our DFT code, with a search for lower electronic states, 2 runs (72 to 78 atoms): 28 to 60 s each on 16 vCPUs (AMD EPYC, Intel Xeon).", "RPBE single point on a slab in our DFT code, with a search for lower electronic states, 2 runs (72 to 78 atoms): 21 to 73 s each on 16 vCPUs (AMD EPYC, Intel Xeon).", "searches for saddles and their ends with a learned potential, and not DFT (78 atoms): 21 s on one shared H100.", "rev-vdW-DF2 force constants of an adsorbate by finite differences in our DFT code (78 atoms): 455 s on 16 vCPUs (AMD EPYC)."]}